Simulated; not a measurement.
{"material": "amorphous Al₀.₅La₀.₅O₁.₂₉N₀.₁₄ on GaN", "family": "amorphous insulators on GaN and silicon carbide", "design": {"channel": "GaN", "host": "Al", "guest": "La", "share": 0.5, "nitrogen": 0.1}, "what": "one periodic stack of amorphous Al₀.₅La₀.₅O₁.₂₉N₀.₁₄ and GaN(0001), with two interfaces", "formula": "Al23Ga120La23H18N128O66", "method": "Quenched from the melt with the learned potential PET-MAD, and partly relaxed in r²SCAN with the channel's inner planes held. The barriers use this stack's line-up, HSE06 edges for the channel, and dielectric-dependent PBE0 edges for the vibrating glass. The channel is two mirrored halves, whose backs are capped with hydrogen and face each other across a gap.", "check_against_measurements": {"summary": "Barriers for holes were compared with 18 photoemission values from three groups, mostly of simple oxides on GaN. A change of insulator within one group's values was 0.63 eV off, against 1.03 eV for predicting no change, but among the metal oxides alone it was hardly better than predicting no change. Barriers for electrons failed the same check (1.6 eV off, no better than no change), and oxynitrides, the interface's own dipole and the other properties are unchecked.", "properties": {"barrier for holes": {"bar": "missed, with an error in a change of 0.63 eV, where 0.5 was allowed and predicting no change gives 1.03", "least_change_taken_as_resolved": "0.65 eV"}}, "failed": {"barrier for electrons": "an error in a change of 1.63 eV, against a bar of 0.50 and 1.60 for predicting no change"}}, "known_limit": "Against 12 measured cases on GaN and SiC, ten of this method's conduction edges were within about 0.8 eV, as often high as low. MgO's was about 3 eV too low, and that of an oxide of Al and Ti 1.5 eV too high. So a change in the barrier for electrons between insulators was no better than predicting none.", "caveats": ["By our own rule, a cell is partly crystallised if its cations' strongest Bragg peak is over half a perfect crystal's. Glassy ones have 0.15 to 0.4 of it, and some lie between.", "The hybrid's gaps of these glasses can miss those of real films by about 2 eV either way. Silica's is 9.9 eV against a measured 8.9 (Afanas'ev and Stesmans, 2000), and MgO's barriers on GaN are 2.3 eV for holes and 0.1 for electrons, against a measured 1.2 and 2.8 (Supardan and colleagues, 2019)."], "against_photoemission": "This very pair wasn't compared. In the check's Al₂O₃ on GaN, the insulator's conduction edge over the channel's valence edge is 0.13 eV above the median of 3 series of measurements (whose values span 0.8 eV), and the barrier for holes is within 0.1 eV of the median of 2 series of measurements (whose values span 0.8 eV). In the check's Al₀.₆₄Ti₀.₃₆O₁.₆₈ on GaN, the insulator's conduction edge over the channel's valence edge is 1.55 eV above one group's measured value, and the barrier for holes is 0.66 eV above one group's measured value. In the check's La₂O₃ on GaN, the barrier for holes is 0.97 eV below one group's measured value. Nitrogen moves the valence edge, and this design may miss by another amount.", "quench_ps": 13.8, "partly_crystallised": false, "strongest_bragg_peak_of_the_cations": 0.34, "barriers_ev": {"electrons": 2.39, "holes": -0.387}, "r2scan_gap_at_one_k_point_ev": 0.991, "largest_force_left_ev_angstrom": 0.088, "structure_from_learned_potential": {"lattice_angstrom": [[9.567, 5.524, 0.0], [-9.567, 5.524, 0.0], [0.0, 0.0, 47.261]], "sites_fractional": [["Ga", 0.9948, 0.4947, 0.5938], ["Ga", 0.1646, 0.8271, 0.5939], ["Ga", 0.005, 0.9949, 0.5973], ["Ga", 0.1719, 0.3344, 0.597], ["Ga", 0.3285, 0.6615, 0.5904], ["Ga", 0.3331, 0.1662, 0.587], ["Ga", 0.5023, 0.4974, 0.5951], ["Ga", 0.6612, 0.8252, 0.5934], ["Ga", 0.5031, 0.999, 0.5842], ["Ga", 0.6714, 0.3309, 0.5963], ["Ga", 0.8327, 0.6667, 0.5955], ["Ga", 0.8402, 0.1619, 0.5937], ["N", 0.1608, 0.6619, 0.5788], ["N", 0.334, 0.9983, 0.5799], ["N", 0.1669, 0.1664, 0.5805], ["N", 0.336, 0.4956, 0.58], ["N", 0.4974, 0.83, 0.5786], ["N", 0.5049, 0.3294, 0.5812], ["N", 0.6656, 0.6617, 0.58], ["N", 0.8334, 0.9929, 0.5813], ["N", 0.6725, 0.1659, 0.5807], ["N", 0.8292, 0.4974, 0.5808], ["N", 0.0014, 0.8319, 0.5805], ["N", 0.0025, 0.3298, 0.5801], ["Ga", 0.1649, 0.6656, 0.5382], ["Ga", 0.3308, 0.9983, 0.5369], ["Ga", 0.1638, 0.1668, 0.5386], ["Ga", 0.3332, 0.4977, 0.5389], ["Ga", 0.5002, 0.8304, 0.537], ["Ga", 0.5028, 0.3352, 0.5385], ["Ga", 0.6671, 0.6657, 0.539], ["Ga", 0.8338, 0.9989, 0.5395], ["Ga", 0.6709, 0.1701, 0.5379], ["Ga", 0.8336, 0.5009, 0.5393], ["Ga", 0.9992, 0.8332, 0.5394], ["Ga", 0.0013, 0.3337, 0.5391], ["N", 0.0, 0.5, 0.5252], ["N", 0.1667, 0.8333, 0.5252], ["N", 0.0, 0.0, 0.5252], ["N", 0.1667, 0.3333, 0.5252], ["N", 0.3333, 0.6667, 0.5252], ["N", 0.3333, 0.1667, 0.5252], ["N", 0.5, 0.5, 0.5252], ["N", 0.6667, 0.8333, 0.5252], ["N", 0.5, 0.0, 0.5252], ["N", 0.6667, 0.3333, 0.5252], ["N", 0.8333, 0.6667, 0.5252], ["N", 0.8333, 0.1667, 0.5252], ["Ga", 0.0, 0.5, 0.4838], ["Ga", 0.1667, 0.8333, 0.4838], ["Ga", 0.0, 0.0, 0.4838], ["Ga", 0.1667, 0.3333, 0.4838], ["Ga", 0.3333, 0.6667, 0.4838], ["Ga", 0.3333, 0.1667, 0.4838], ["Ga", 0.5, 0.5, 0.4838], ["Ga", 0.6667, 0.8333, 0.4838], ["Ga", 0.5, 0.0, 0.4838], ["Ga", 0.6667, 0.3333, 0.4838], ["Ga", 0.8333, 0.6667, 0.4838], ["Ga", 0.8333, 0.1667, 0.4838], ["N", 0.1667, 0.6667, 0.4702], ["N", 0.3333, 1.0, 0.4702], ["N", 0.1667, 0.1667, 0.4702], ["N", 0.3333, 0.5, 0.4702], ["N", 0.5, 0.8333, 0.4702], ["N", 0.5, 0.3333, 0.4702], ["N", 0.6667, 0.6667, 0.4702], ["N", 0.8333, 1.0, 0.4702], ["N", 0.6667, 0.1667, 0.4702], ["N", 0.8333, 0.5, 0.4702], ["N", 0.0, 0.8333, 0.4702], ["N", 1.0, 0.3333, 0.4702], ["Ga", 0.1667, 0.6667, 0.4288], ["Ga", 0.3333, 1.0, 0.4288], ["Ga", 0.1667, 0.1667, 0.4288], ["Ga", 0.3333, 0.5, 0.4288], ["Ga", 0.5, 0.8333, 0.4288], ["Ga", 0.5, 0.3333, 0.4288], ["Ga", 0.6667, 0.6667, 0.4288], ["Ga", 0.8333, 1.0, 0.4288], ["Ga", 0.6667, 0.1667, 0.4288], ["Ga", 0.8333, 0.5, 0.4288], ["Ga", 0.0, 0.8333, 0.4288], ["Ga", 1.0, 0.3333, 0.4288], ["N", 0.0, 0.5, 0.4153], ["N", 0.1667, 0.8333, 0.4153], ["N", 0.0, 0.0, 0.4153], ["N", 0.1667, 0.3333, 0.4153], ["N", 0.3333, 0.6667, 0.4153], ["N", 0.3333, 0.1667, 0.4153], ["N", 0.5, 0.5, 0.4153], ["N", 0.6667, 0.8333, 0.4153], ["N", 0.5, 0.0, 0.4153], ["N", 0.6667, 0.3333, 0.4153], ["N", 0.8333, 0.6667, 0.4153], ["N", 0.8333, 0.1667, 0.4153], ["Ga", 0.0, 0.5, 0.3739], ["Ga", 0.1667, 0.8333, 0.3739], ["Ga", 0.0, 0.0, 0.3739], ["Ga", 0.1667, 0.3333, 0.3739], ["Ga", 0.3333, 0.6667, 0.3739], ["Ga", 0.3333, 0.1667, 0.3739], ["Ga", 0.5, 0.5, 0.3739], ["Ga", 0.6667, 0.8333, 0.3739], ["Ga", 0.5, 0.0, 0.3739], ["Ga", 0.6667, 0.3333, 0.3739], ["Ga", 0.8333, 0.6667, 0.3739], ["Ga", 0.8333, 0.1667, 0.3739], ["N", 0.1667, 0.6667, 0.3603], ["N", 0.3333, 1.0, 0.3603], ["N", 0.1667, 0.1667, 0.3603], ["N", 0.3333, 0.5, 0.3603], ["N", 0.5, 0.8333, 0.3603], ["N", 0.5, 0.3333, 0.3603], ["N", 0.6667, 0.6667, 0.3603], ["N", 0.8333, 1.0, 0.3603], ["N", 0.6667, 0.1667, 0.3603], ["N", 0.8333, 0.5, 0.3603], ["N", 0.0, 0.8333, 0.3603], ["N", 1.0, 0.3333, 0.3603], ["H", 0.3333, 1.0, 0.3387], ["H", 0.1667, 0.1667, 0.3387], ["H", 0.3333, 0.5, 0.3387], ["H", 0.5, 0.8333, 0.3387], ["H", 0.6667, 0.6667, 0.3387], ["H", 0.6667, 0.1667, 0.3387], ["H", 0.8333, 0.5, 0.3387], ["H", 0.0, 0.8333, 0.3387], ["H", 1.0, 0.3333, 0.3387], ["Ga", 0.0, 0.4991, 0.9998], ["Ga", 0.1642, 0.8318, 0.9996], ["Ga", 0.9968, 0.9995, 0.9992], ["Ga", 0.1674, 0.3377, 0.0007], ["Ga", 0.3332, 0.6679, 0.0013], ["Ga", 0.3314, 0.1603, 1.0], ["Ga", 0.5042, 0.4962, 0.0007], ["Ga", 0.6637, 0.8283, 0.0004], ["Ga", 0.5038, 0.9966, 0.0013], ["Ga", 0.6615, 0.3305, 0.0077], ["Ga", 0.8309, 0.6692, 0.9995], ["Ga", 0.8351, 0.166, 0.9993], ["N", 0.1643, 0.6657, 0.0138], ["N", 0.3343, 0.9951, 0.0135], ["N", 0.1643, 0.1663, 0.0124], ["N", 0.3382, 0.5014, 0.0135], ["N", 0.5, 0.8296, 0.0149], ["N", 0.4945, 0.327, 0.0155], ["N", 0.6671, 0.6646, 0.0145], ["N", 0.83, 0.9973, 0.013], ["N", 0.6697, 0.1674, 0.0139], ["N", 0.8311, 0.5004, 0.012], ["N", 0.9975, 0.8335, 0.0133], ["N", 0.9979, 0.3324, 0.0139], ["Ga", 0.1668, 0.6672, 0.0551], ["Ga", 0.3332, 0.9991, 0.0548], ["Ga", 0.166, 0.1664, 0.0545], ["Ga", 0.3342, 0.5005, 0.0551], ["Ga", 0.5001, 0.8323, 0.0557], ["Ga", 0.4974, 0.3326, 0.0565], ["Ga", 0.6669, 0.6667, 0.0553], ["Ga", 0.8331, 0.9993, 0.0547], ["Ga", 0.6673, 0.1649, 0.056], ["Ga", 0.8352, 0.5023, 0.0555], ["Ga", 0.0, 0.8339, 0.0548], ["Ga", 0.9997, 0.333, 0.0551], ["N", 0.0, 0.5, 0.0685], ["N", 0.1667, 0.8333, 0.0685], ["N", 0.0, 0.0, 0.0685], ["N", 0.1667, 0.3333, 0.0685], ["N", 0.3333, 0.6667, 0.0685], ["N", 0.3333, 0.1667, 0.0685], ["N", 0.5, 0.5, 0.0685], ["N", 0.6667, 0.8333, 0.0685], ["N", 0.5, 0.0, 0.0685], ["N", 0.6667, 0.3333, 0.0685], ["N", 0.8333, 0.6667, 0.0685], ["N", 0.8333, 0.1667, 0.0685], ["Ga", 0.0, 0.5, 0.1099], ["Ga", 0.1667, 0.8333, 0.1099], ["Ga", 0.0, 0.0, 0.1099], ["Ga", 0.1667, 0.3333, 0.1099], ["Ga", 0.3333, 0.6667, 0.1099], ["Ga", 0.3333, 0.1667, 0.1099], ["Ga", 0.5, 0.5, 0.1099], ["Ga", 0.6667, 0.8333, 0.1099], ["Ga", 0.5, 0.0, 0.1099], ["Ga", 0.6667, 0.3333, 0.1099], ["Ga", 0.8333, 0.6667, 0.1099], ["Ga", 0.8333, 0.1667, 0.1099], ["N", 0.1667, 0.6667, 0.1235], ["N", 0.3333, 1.0, 0.1235], ["N", 0.1667, 0.1667, 0.1235], ["N", 0.3333, 0.5, 0.1235], ["N", 0.5, 0.8333, 0.1235], ["N", 0.5, 0.3333, 0.1235], ["N", 0.6667, 0.6667, 0.1235], ["N", 0.8333, 1.0, 0.1235], ["N", 0.6667, 0.1667, 0.1235], ["N", 0.8333, 0.5, 0.1235], ["N", 0.0, 0.8333, 0.1235], ["N", 1.0, 0.3333, 0.1235], ["Ga", 0.1667, 0.6667, 0.1649], ["Ga", 0.3333, 1.0, 0.1649], ["Ga", 0.1667, 0.1667, 0.1649], ["Ga", 0.3333, 0.5, 0.1649], ["Ga", 0.5, 0.8333, 0.1649], ["Ga", 0.5, 0.3333, 0.1649], ["Ga", 0.6667, 0.6667, 0.1649], ["Ga", 0.8333, 1.0, 0.1649], ["Ga", 0.6667, 0.1667, 0.1649], ["Ga", 0.8333, 0.5, 0.1649], ["Ga", 0.0, 0.8333, 0.1649], ["Ga", 1.0, 0.3333, 0.1649], ["N", 0.0, 0.5, 0.1784], ["N", 0.1667, 0.8333, 0.1784], ["N", 0.0, 0.0, 0.1784], ["N", 0.1667, 0.3333, 0.1784], ["N", 0.3333, 0.6667, 0.1784], ["N", 0.3333, 0.1667, 0.1784], ["N", 0.5, 0.5, 0.1784], ["N", 0.6667, 0.8333, 0.1784], ["N", 0.5, 0.0, 0.1784], ["N", 0.6667, 0.3333, 0.1784], ["N", 0.8333, 0.6667, 0.1784], ["N", 0.8333, 0.1667, 0.1784], ["Ga", 0.0, 0.5, 0.2198], ["Ga", 0.1667, 0.8333, 0.2198], ["Ga", 0.0, 0.0, 0.2198], ["Ga", 0.1667, 0.3333, 0.2198], ["Ga", 0.3333, 0.6667, 0.2198], ["Ga", 0.3333, 0.1667, 0.2198], ["Ga", 0.5, 0.5, 0.2198], ["Ga", 0.6667, 0.8333, 0.2198], ["Ga", 0.5, 0.0, 0.2198], ["Ga", 0.6667, 0.3333, 0.2198], ["Ga", 0.8333, 0.6667, 0.2198], ["Ga", 0.8333, 0.1667, 0.2198], ["N", 0.1667, 0.6667, 0.2334], ["N", 0.3333, 1.0, 0.2334], ["N", 0.1667, 0.1667, 0.2334], ["N", 0.3333, 0.5, 0.2334], ["N", 0.5, 0.8333, 0.2334], ["N", 0.5, 0.3333, 0.2334], ["N", 0.6667, 0.6667, 0.2334], ["N", 0.8333, 1.0, 0.2334], ["N", 0.6667, 0.1667, 0.2334], ["N", 0.8333, 0.5, 0.2334], ["N", 0.0, 0.8333, 0.2334], ["N", 1.0, 0.3333, 0.2334], ["H", 0.3333, 1.0, 0.2549], ["H", 0.1667, 0.1667, 0.2549], ["H", 0.3333, 0.5, 0.2549], ["H", 0.5, 0.8333, 0.2549], ["H", 0.6667, 0.6667, 0.2549], ["H", 0.6667, 0.1667, 0.2549], ["H", 0.8333, 0.5, 0.2549], ["H", 0.0, 0.8333, 0.2549], ["H", 1.0, 0.3333, 0.2549], ["La", 0.4464, 0.6177, 0.6621], ["Al", 0.6511, 0.4367, 0.8061], ["Al", 0.8483, 0.4218, 0.715], ["O", 0.1409, 0.8417, 0.9614], ["O", 0.1384, 0.5394, 0.847], ["Al", 0.7414, 0.1529, 0.7513], ["La", 0.9972, 0.5695, 0.8131], ["O", 0.5387, 0.9807, 0.9643], ["Al", 0.8433, 0.3172, 0.6481], ["O", 0.5319, 0.899, 0.917], ["O", 0.6873, 0.307, 0.6356], ["O", 0.4036, 0.1352, 0.6637], ["O", 0.7078, 0.1004, 0.789], ["O", 0.8202, 0.6755, 0.746], ["La", 0.3652, 0.9956, 0.9314], ["O", 0.0088, 0.5049, 0.9609], ["O", 0.7572, 0.3163, 0.7435], ["N", 0.1666, 0.3437, 0.638], ["O", 0.9269, 0.7779, 0.6921], ["O", 0.6003, 0.6012, 0.6929], ["O", 0.9893, 0.7006, 0.8484], ["La", 0.9456, 0.0833, 0.8138], ["O", 0.3421, 0.1595, 0.9622], ["O", 0.1165, 0.2101, 0.8486], ["O", 0.4435, 0.8283, 0.7784], ["O", 0.554, 0.0998, 0.8433], ["O", 0.025, 0.552, 0.7196], ["La", 0.3882, 0.9179, 0.6607], ["O", 0.587, 0.4326, 0.8408], ["La", 0.4766, 0.1818, 0.7477], ["O", 0.1676, 0.5223, 0.9111], ["Al", 0.8082, 0.7544, 0.7774], ["La", 0.0185, 0.3225, 0.8766], ["O", 0.618, 0.7979, 0.6309], ["La", 0.1995, 0.0808, 0.6854], ["N", 0.8811, 0.1343, 0.7379], ["La", 0.3289, 0.306, 0.8227], ["Al", 0.7646, 0.6667, 0.7105], ["O", 0.3143, 0.1061, 0.8465], ["Al", 0.515, 0.5689, 0.8933], ["O", 0.9782, 0.8923, 0.7855], ["La", 0.5279, 0.264, 0.8776], ["O", 0.0804, 0.1826, 0.9138], ["O", 0.8556, 0.171, 0.6347], ["Al", 0.9573, 0.2376, 0.7063], ["N", 0.1704, 0.1966, 0.7849], ["Al", 0.6453, 0.6346, 0.9441], ["O", 0.4019, 0.3953, 0.886], ["O", 0.4796, 0.617, 0.9263], ["O", 0.7668, 0.5008, 0.6984], ["Al", 0.9377, 0.1014, 0.9371], ["O", 0.3203, 0.9012, 0.8799], ["O", 0.3049, 0.6506, 0.6284], ["Al", 0.4886, 0.7687, 0.9424], ["Al", 0.154, 0.5015, 0.6434], ["Al", 0.9935, 0.8364, 0.9455], ["N", 0.2718, 0.9803, 0.7656], ["Al", 0.9096, 0.9992, 0.7252], ["O", 0.3294, 0.6077, 0.7304], ["La", 0.0773, 0.7795, 0.7364], ["O", 0.3223, 0.6776, 0.9613], ["O", 0.5559, 0.6888, 0.8667], ["N", 0.623, 0.2029, 0.922], ["O", 0.7684, 0.6215, 0.8033], ["O", 0.6365, 0.7816, 0.962], ["Al", 0.1664, 0.5194, 0.9473], ["Al", 0.7139, 0.1915, 0.8229], ["Al", 0.1744, 0.5382, 0.7114], ["O", 0.1397, 0.6894, 0.7766], ["O", 0.1904, 0.8401, 0.632], ["La", 0.7934, 0.4358, 0.9312], ["O", 0.865, 0.3112, 0.6869], ["La", 0.5421, 0.8148, 0.7296], ["O", 0.8769, 0.9223, 0.8546], ["O", 0.8373, 0.1533, 0.9603], ["O", 0.5093, 0.345, 0.7832], ["La", 0.8059, 0.8582, 0.6598], ["O", 0.5751, 0.0398, 0.7369], ["N", 0.9852, 0.4793, 0.6338], ["O", 0.9766, 0.9853, 0.9585], ["O", 0.0693, 0.0077, 0.7327], ["O", 0.5031, 0.4733, 0.6335], ["N", 0.8409, 0.1783, 0.8446], ["La", 0.1145, 0.0316, 0.8779], ["O", 0.8295, 0.6878, 0.9589], ["La", 0.0146, 0.6822, 0.6616], ["O", 0.7652, 0.8476, 0.7139], ["La", 0.316, 0.3144, 0.9329], ["O", 0.8026, 0.0598, 0.9127], ["Al", 0.1357, 0.0314, 0.77], ["O", 0.3719, 0.2639, 0.7159], ["O", 0.8397, 0.6859, 0.6341], ["Al", 0.3677, 0.9802, 0.846], ["La", 0.2946, 0.3865, 0.7519], ["O", 0.2177, 0.8791, 0.6936], ["O", 0.2988, 0.8421, 0.8222], ["O", 0.2031, 0.589, 0.6763], ["O", 0.7056, 0.8382, 0.7756], ["Al", 0.0164, 0.1736, 0.6468], ["Al", 0.6131, 0.9113, 0.7918], ["O", 0.3532, 0.5022, 0.7973], ["La", 0.6713, 0.9592, 0.8709], ["O", 0.9726, 0.1144, 0.6844], ["Al", 0.6709, 0.0729, 0.9352], ["O", 0.1272, 0.3627, 0.7146], ["O", 0.3225, 0.1401, 0.9053], ["La", 0.5615, 0.374, 0.6694], ["O", 0.8938, 0.4597, 0.8915], ["O", 0.7587, 0.3612, 0.8111], ["O", 0.5978, 0.8689, 0.8267], ["O", 0.6743, 0.5783, 0.9088], ["N", 0.0188, 0.0173, 0.6365], ["O", 0.55, 0.4787, 0.964], ["Al", 0.2953, 0.8492, 0.7847], ["O", 0.5119, 0.834, 0.6827], ["La", 0.1149, 0.6786, 0.8855], ["La", 0.3787, 0.663, 0.8279], ["La", 0.7796, 0.6861, 0.8549], ["O", 0.0194, 0.8291, 0.9095], ["O", 0.1757, 0.3763, 0.9626]]}, "structure_after_r2scan": {"lattice_angstrom": [[9.567, 5.524, 0.0], [-9.567, 5.524, 0.0], [0.0, 0.0, 47.261]], "sites_fractional": [["Ga", 0.9944, 0.4976, 0.594], ["Ga", 0.1642, 0.8286, 0.5941], ["Ga", 0.0035, 0.9975, 0.5969], ["Ga", 0.172, 0.3385, 0.5956], ["Ga", 0.3287, 0.6639, 0.5901], ["Ga", 0.3324, 0.1689, 0.5883], ["Ga", 0.5015, 0.5028, 0.5951], ["Ga", 0.6641, 0.8298, 0.5939], ["Ga", 0.5035, 0.9999, 0.5848], ["Ga", 0.6717, 0.3336, 0.5961], ["Ga", 0.8326, 0.6695, 0.5965], ["Ga", 0.8399, 0.1653, 0.5936], ["N", 0.1608, 0.6644, 0.5786], ["N", 0.3347, 0.0013, 0.5801], ["N", 0.1676, 0.1688, 0.58], ["N", 0.3368, 0.4994, 0.5791], ["N", 0.4984, 0.8318, 0.5785], ["N", 0.5044, 0.3326, 0.5815], ["N", 0.667, 0.6656, 0.5801], ["N", 0.833, 0.9969, 0.5806], ["N", 0.6715, 0.168, 0.5805], ["N", 0.8288, 0.5004, 0.5807], ["N", 0.0014, 0.8334, 0.5805], ["N", 0.001, 0.3329, 0.5794], ["Ga", 0.1645, 0.6657, 0.5384], ["Ga", 0.3308, 0.9988, 0.5375], ["Ga", 0.1642, 0.167, 0.5388], ["Ga", 0.3334, 0.4984, 0.5387], ["Ga", 0.5004, 0.8308, 0.5373], ["Ga", 0.5025, 0.3354, 0.5391], ["Ga", 0.6675, 0.6663, 0.5394], ["Ga", 0.8338, 0.9995, 0.5396], ["Ga", 0.6708, 0.1702, 0.5382], ["Ga", 0.8336, 0.5016, 0.5397], ["Ga", 0.9989, 0.8332, 0.5397], ["Ga", 0.001, 0.3341, 0.5391], ["N", 0.0, 0.5, 0.5252], ["N", 0.1667, 0.8333, 0.5252], ["N", 0.0, 0.0, 0.5252], ["N", 0.1667, 0.3333, 0.5252], ["N", 0.3333, 0.6667, 0.5252], ["N", 0.3333, 0.1667, 0.5252], ["N", 0.5, 0.5, 0.5252], ["N", 0.6667, 0.8333, 0.5252], ["N", 0.5, 0.0, 0.5252], ["N", 0.6667, 0.3333, 0.5252], ["N", 0.8333, 0.6667, 0.5252], ["N", 0.8333, 0.1667, 0.5252], ["Ga", 0.0, 0.5, 0.4838], ["Ga", 0.1667, 0.8333, 0.4838], ["Ga", 0.0, 0.0, 0.4838], ["Ga", 0.1667, 0.3333, 0.4838], ["Ga", 0.3333, 0.6667, 0.4838], ["Ga", 0.3333, 0.1667, 0.4838], ["Ga", 0.5, 0.5, 0.4838], ["Ga", 0.6667, 0.8333, 0.4838], ["Ga", 0.5, 0.0, 0.4838], ["Ga", 0.6667, 0.3333, 0.4838], ["Ga", 0.8333, 0.6667, 0.4838], ["Ga", 0.8333, 0.1667, 0.4838], ["N", 0.1667, 0.6667, 0.4702], ["N", 0.3333, 1.0, 0.4702], ["N", 0.1667, 0.1667, 0.4702], ["N", 0.3333, 0.5, 0.4702], ["N", 0.5, 0.8333, 0.4702], ["N", 0.5, 0.3333, 0.4702], ["N", 0.6667, 0.6667, 0.4702], ["N", 0.8333, 1.0, 0.4702], ["N", 0.6667, 0.1667, 0.4702], ["N", 0.8333, 0.5, 0.4702], ["N", 0.0, 0.8333, 0.4702], ["N", 1.0, 0.3333, 0.4702], ["Ga", 0.1667, 0.6667, 0.4288], ["Ga", 0.3333, 1.0, 0.4288], ["Ga", 0.1667, 0.1667, 0.4288], ["Ga", 0.3333, 0.5, 0.4288], ["Ga", 0.5, 0.8333, 0.4288], ["Ga", 0.5, 0.3333, 0.4288], ["Ga", 0.6667, 0.6667, 0.4288], ["Ga", 0.8333, 1.0, 0.4288], ["Ga", 0.6667, 0.1667, 0.4288], ["Ga", 0.8333, 0.5, 0.4288], ["Ga", 0.0, 0.8333, 0.4288], ["Ga", 1.0, 0.3333, 0.4288], ["N", 0.0, 0.5, 0.4153], ["N", 0.1667, 0.8333, 0.4153], ["N", 0.0, 0.0, 0.4153], ["N", 0.1667, 0.3333, 0.4153], ["N", 0.3333, 0.6667, 0.4153], ["N", 0.3333, 0.1667, 0.4153], ["N", 0.5, 0.5, 0.4153], ["N", 0.6667, 0.8333, 0.4153], ["N", 0.5, 0.0, 0.4153], ["N", 0.6667, 0.3333, 0.4153], ["N", 0.8333, 0.6667, 0.4153], ["N", 0.8333, 0.1667, 0.4153], ["Ga", 0.0, 0.5, 0.3739], ["Ga", 0.1667, 0.8333, 0.3739], ["Ga", 0.0, 0.0, 0.3739], ["Ga", 0.1667, 0.3333, 0.3739], ["Ga", 0.3333, 0.6667, 0.3739], ["Ga", 0.3333, 0.1667, 0.3739], ["Ga", 0.5, 0.5, 0.3739], ["Ga", 0.6667, 0.8333, 0.3739], ["Ga", 0.5, 0.0, 0.3739], ["Ga", 0.6667, 0.3333, 0.3739], ["Ga", 0.8333, 0.6667, 0.3739], ["Ga", 0.8333, 0.1667, 0.3739], ["N", 0.1667, 0.6667, 0.3603], ["N", 0.3333, 1.0, 0.3603], ["N", 0.1667, 0.1667, 0.3603], ["N", 0.3333, 0.5, 0.3603], ["N", 0.5, 0.8333, 0.3603], ["N", 0.5, 0.3333, 0.3603], ["N", 0.6667, 0.6667, 0.3603], ["N", 0.8333, 1.0, 0.3603], ["N", 0.6667, 0.1667, 0.3603], ["N", 0.8333, 0.5, 0.3603], ["N", 0.0, 0.8333, 0.3603], ["N", 1.0, 0.3333, 0.3603], ["H", 0.3333, 1.0, 0.3387], ["H", 0.1667, 0.1667, 0.3387], ["H", 0.3333, 0.5, 0.3387], ["H", 0.5, 0.8333, 0.3387], ["H", 0.6667, 0.6667, 0.3387], ["H", 0.6667, 0.1667, 0.3387], ["H", 0.8333, 0.5, 0.3387], ["H", 0.0, 0.8333, 0.3387], ["H", 1.0, 0.3333, 0.3387], ["Ga", 0.0003, 0.5015, 0.0003], ["Ga", 0.1654, 0.8342, 0.999], ["Ga", 0.9975, 0.0021, 0.9989], ["Ga", 0.168, 0.3409, 0.0004], ["Ga", 0.3342, 0.6709, 0.0011], ["Ga", 0.3317, 0.1635, 0.9997], ["Ga", 0.505, 0.4996, 0.0007], ["Ga", 0.6658, 0.8319, 0.0009], ["Ga", 0.5047, 0.998, 0.0009], ["Ga", 0.6612, 0.3318, 0.0056], ["Ga", 0.8318, 0.672, 0.9993], ["Ga", 0.8363, 0.168, 0.9995], ["N", 0.1656, 0.6686, 0.014], ["N", 0.3356, 0.9977, 0.0133], ["N", 0.1644, 0.169, 0.0125], ["N", 0.3389, 0.5044, 0.0136], ["N", 0.5011, 0.8317, 0.0151], ["N", 0.496, 0.33, 0.0152], ["N", 0.6686, 0.6675, 0.0147], ["N", 0.8319, 0.9999, 0.0135], ["N", 0.6701, 0.1693, 0.0137], ["N", 0.8309, 0.5023, 0.0122], ["N", 0.999, 0.8362, 0.0133], ["N", 0.9988, 0.3348, 0.0141], ["Ga", 0.1671, 0.6678, 0.0549], ["Ga", 0.3333, 0.9992, 0.0545], ["Ga", 0.1658, 0.1668, 0.0542], ["Ga", 0.3343, 0.5009, 0.0548], ["Ga", 0.5001, 0.8325, 0.0555], ["Ga", 0.498, 0.3328, 0.056], ["Ga", 0.6671, 0.667, 0.0552], ["Ga", 0.8334, 0.9996, 0.0547], ["Ga", 0.6673, 0.1657, 0.0555], ["Ga", 0.8344, 0.502, 0.055], ["Ga", 0.0001, 0.8342, 0.0545], ["Ga", 0.9999, 0.3333, 0.0549], ["N", 0.0, 0.5, 0.0685], ["N", 0.1667, 0.8333, 0.0685], ["N", 0.0, 0.0, 0.0685], ["N", 0.1667, 0.3333, 0.0685], ["N", 0.3333, 0.6667, 0.0685], ["N", 0.3333, 0.1667, 0.0685], ["N", 0.5, 0.5, 0.0685], ["N", 0.6667, 0.8333, 0.0685], ["N", 0.5, 0.0, 0.0685], ["N", 0.6667, 0.3333, 0.0685], ["N", 0.8333, 0.6667, 0.0685], ["N", 0.8333, 0.1667, 0.0685], ["Ga", 0.0, 0.5, 0.1099], ["Ga", 0.1667, 0.8333, 0.1099], ["Ga", 0.0, 0.0, 0.1099], ["Ga", 0.1667, 0.3333, 0.1099], ["Ga", 0.3333, 0.6667, 0.1099], ["Ga", 0.3333, 0.1667, 0.1099], ["Ga", 0.5, 0.5, 0.1099], ["Ga", 0.6667, 0.8333, 0.1099], ["Ga", 0.5, 0.0, 0.1099], ["Ga", 0.6667, 0.3333, 0.1099], ["Ga", 0.8333, 0.6667, 0.1099], ["Ga", 0.8333, 0.1667, 0.1099], ["N", 0.1667, 0.6667, 0.1235], ["N", 0.3333, 1.0, 0.1235], ["N", 0.1667, 0.1667, 0.1235], ["N", 0.3333, 0.5, 0.1235], ["N", 0.5, 0.8333, 0.1235], ["N", 0.5, 0.3333, 0.1235], ["N", 0.6667, 0.6667, 0.1235], ["N", 0.8333, 1.0, 0.1235], ["N", 0.6667, 0.1667, 0.1235], ["N", 0.8333, 0.5, 0.1235], ["N", 0.0, 0.8333, 0.1235], ["N", 1.0, 0.3333, 0.1235], ["Ga", 0.1667, 0.6667, 0.1649], ["Ga", 0.3333, 1.0, 0.1649], ["Ga", 0.1667, 0.1667, 0.1649], ["Ga", 0.3333, 0.5, 0.1649], ["Ga", 0.5, 0.8333, 0.1649], ["Ga", 0.5, 0.3333, 0.1649], ["Ga", 0.6667, 0.6667, 0.1649], ["Ga", 0.8333, 1.0, 0.1649], ["Ga", 0.6667, 0.1667, 0.1649], ["Ga", 0.8333, 0.5, 0.1649], ["Ga", 0.0, 0.8333, 0.1649], ["Ga", 1.0, 0.3333, 0.1649], ["N", 0.0, 0.5, 0.1784], ["N", 0.1667, 0.8333, 0.1784], ["N", 0.0, 0.0, 0.1784], ["N", 0.1667, 0.3333, 0.1784], ["N", 0.3333, 0.6667, 0.1784], ["N", 0.3333, 0.1667, 0.1784], ["N", 0.5, 0.5, 0.1784], ["N", 0.6667, 0.8333, 0.1784], ["N", 0.5, 0.0, 0.1784], ["N", 0.6667, 0.3333, 0.1784], ["N", 0.8333, 0.6667, 0.1784], ["N", 0.8333, 0.1667, 0.1784], ["Ga", 0.0, 0.5, 0.2198], ["Ga", 0.1667, 0.8333, 0.2198], ["Ga", 0.0, 0.0, 0.2198], ["Ga", 0.1667, 0.3333, 0.2198], ["Ga", 0.3333, 0.6667, 0.2198], ["Ga", 0.3333, 0.1667, 0.2198], ["Ga", 0.5, 0.5, 0.2198], ["Ga", 0.6667, 0.8333, 0.2198], ["Ga", 0.5, 0.0, 0.2198], ["Ga", 0.6667, 0.3333, 0.2198], ["Ga", 0.8333, 0.6667, 0.2198], ["Ga", 0.8333, 0.1667, 0.2198], ["N", 0.1667, 0.6667, 0.2334], ["N", 0.3333, 1.0, 0.2334], ["N", 0.1667, 0.1667, 0.2334], ["N", 0.3333, 0.5, 0.2334], ["N", 0.5, 0.8333, 0.2334], ["N", 0.5, 0.3333, 0.2334], ["N", 0.6667, 0.6667, 0.2334], ["N", 0.8333, 1.0, 0.2334], ["N", 0.6667, 0.1667, 0.2334], ["N", 0.8333, 0.5, 0.2334], ["N", 0.0, 0.8333, 0.2334], ["N", 1.0, 0.3333, 0.2334], ["H", 0.3333, 1.0, 0.2549], ["H", 0.1667, 0.1667, 0.2549], ["H", 0.3333, 0.5, 0.2549], ["H", 0.5, 0.8333, 0.2549], ["H", 0.6667, 0.6667, 0.2549], ["H", 0.6667, 0.1667, 0.2549], ["H", 0.8333, 0.5, 0.2549], ["H", 0.0, 0.8333, 0.2549], ["H", 1.0, 0.3333, 0.2549], ["La", 0.4505, 0.6437, 0.6627], ["Al", 0.6637, 0.4561, 0.8095], ["Al", 0.8553, 0.438, 0.715], ["O", 0.1446, 0.8489, 0.961], ["O", 0.1492, 0.5594, 0.8477], ["Al", 0.7414, 0.1762, 0.7518], ["La", 0.0126, 0.5972, 0.8136], ["O", 0.5405, 0.9779, 0.9641], ["Al", 0.8432, 0.3243, 0.6486], ["O", 0.545, 0.916, 0.9165], ["O", 0.6849, 0.3093, 0.6352], ["O", 0.3933, 0.1671, 0.6658], ["O", 0.7168, 0.1224, 0.7894], ["O", 0.8272, 0.6929, 0.7477], ["La", 0.3758, 0.0129, 0.931], ["O", 0.0106, 0.5134, 0.9619], ["O", 0.7765, 0.3456, 0.7454], ["N", 0.1664, 0.3501, 0.6351], ["O", 0.9289, 0.7895, 0.6932], ["O", 0.6059, 0.6134, 0.691], ["O", 0.0206, 0.743, 0.8485], ["La", 0.9527, 0.0881, 0.8164], ["O", 0.342, 0.1671, 0.9622], ["O", 0.1253, 0.2174, 0.8503], ["O", 0.4659, 0.8498, 0.778], ["O", 0.5708, 0.1146, 0.8448], ["O", 0.0312, 0.5763, 0.7169], ["La", 0.3893, 0.9594, 0.6608], ["O", 0.5997, 0.4542, 0.8439], ["La", 0.4791, 0.2117, 0.7506], ["O", 0.1499, 0.5237, 0.912], ["Al", 0.8278, 0.7677, 0.7805], ["La", 0.0341, 0.3314, 0.8762], ["O", 0.6288, 0.8142, 0.6313], ["La", 0.1913, 0.105, 0.6916], ["N", 0.8518, 0.1241, 0.7356], ["La", 0.3384, 0.3264, 0.8245], ["Al", 0.765, 0.6791, 0.7117], ["O", 0.334, 0.1282, 0.8462], ["Al", 0.5154, 0.5871, 0.8935], ["O", 0.996, 0.8994, 0.7904], ["La", 0.5463, 0.2851, 0.8781], ["O", 0.09, 0.1884, 0.9144], ["O", 0.8549, 0.1798, 0.6338], ["Al", 0.9493, 0.2353, 0.7069], ["N", 0.1752, 0.2102, 0.7869], ["Al", 0.6437, 0.6459, 0.9444], ["O", 0.4007, 0.414, 0.886], ["O", 0.4804, 0.6347, 0.9267], ["O", 0.7672, 0.5133, 0.6997], ["Al", 0.9452, 0.1102, 0.937], ["O", 0.3269, 0.9211, 0.8802], ["O", 0.3039, 0.6535, 0.6276], ["Al", 0.4959, 0.7902, 0.9436], ["Al", 0.1541, 0.5051, 0.6426], ["Al", 0.9962, 0.8428, 0.9455], ["N", 0.2796, 0.9974, 0.7658], ["Al", 0.8704, 0.9745, 0.7391], ["O", 0.3364, 0.6279, 0.7277], ["La", 0.0841, 0.7969, 0.737], ["O", 0.3239, 0.6871, 0.9615], ["O", 0.5611, 0.708, 0.8671], ["N", 0.6347, 0.2214, 0.9246], ["O", 0.7806, 0.6387, 0.8064], ["O", 0.6417, 0.7926, 0.9625], ["Al", 0.1673, 0.5285, 0.9479], ["Al", 0.7289, 0.2105, 0.8236], ["Al", 0.1733, 0.5464, 0.7114], ["O", 0.1592, 0.7068, 0.7768], ["O", 0.1929, 0.8462, 0.6318], ["La", 0.8059, 0.4595, 0.9308], ["O", 0.8633, 0.3209, 0.6873], ["La", 0.541, 0.85, 0.7269], ["O", 0.886, 0.9319, 0.8591], ["O", 0.8419, 0.1551, 0.961], ["O", 0.5206, 0.3689, 0.7871], ["La", 0.8133, 0.8761, 0.6622], ["O", 0.5707, 0.0725, 0.7377], ["N", 0.985, 0.487, 0.6338], ["O", 0.9783, 0.99, 0.9585], ["O", 0.047, 0.0074, 0.7382], ["O", 0.5013, 0.4914, 0.6333], ["N", 0.8566, 0.1963, 0.845], ["La", 0.1283, 0.0377, 0.8774], ["O", 0.8317, 0.6947, 0.9591], ["La", 0.018, 0.6931, 0.663], ["O", 0.7542, 0.8473, 0.7153], ["La", 0.3226, 0.3271, 0.9323], ["O", 0.8158, 0.0836, 0.9122], ["Al", 0.142, 0.0437, 0.7727], ["O", 0.357, 0.2813, 0.7207], ["O", 0.8389, 0.6869, 0.6348], ["Al", 0.3837, 0.0006, 0.8464], ["La", 0.289, 0.4066, 0.7543], ["O", 0.22, 0.9008, 0.694], ["O", 0.3232, 0.8668, 0.8217], ["O", 0.2026, 0.5813, 0.6758], ["O", 0.7571, 0.8864, 0.7724], ["Al", 0.019, 0.1838, 0.645], ["Al", 0.6385, 0.9355, 0.7902], ["O", 0.3572, 0.522, 0.7988], ["La", 0.6867, 0.9695, 0.8707], ["O", 0.9879, 0.1442, 0.6816], ["Al", 0.6814, 0.087, 0.935], ["O", 0.1081, 0.3708, 0.7202], ["O", 0.3401, 0.1604, 0.9051], ["La", 0.5719, 0.3998, 0.6681], ["O", 0.8721, 0.5033, 0.8878], ["O", 0.7713, 0.381, 0.8135], ["O", 0.638, 0.8844, 0.824], ["O", 0.6739, 0.5958, 0.9095], ["N", 0.0134, 0.0227, 0.6353], ["O", 0.5504, 0.489, 0.964], ["Al", 0.3132, 0.87, 0.7842], ["O", 0.5125, 0.8668, 0.6807], ["La", 0.1256, 0.6948, 0.8851], ["La", 0.3993, 0.6907, 0.8279], ["La", 0.8007, 0.6928, 0.8614], ["O", 0.0189, 0.8342, 0.9096], ["O", 0.1773, 0.385, 0.9627]]}, "definitions": "The barrier for holes is the channel's valence edge less the insulator's, and that for electrons is the insulator's conduction edge less the channel's. By our own rule, the glass's valence edge passes over one filled level for every 20 anions, which in oxides usually puts it 0.2 to 0.7 eV under the highest, and with nitrogen can put it further. Its conduction edge passes over up to as many empty levels that are spread over fewer than ten atoms.", "run_times": ["r²SCAN and HSE06 on the channel's crystal (4 atoms): 11 s on 16 vCPUs (Intel Xeon).", "melt, quench and vibrations of the glass with PET-MAD, 6 runs (107 atoms): 2,384 to 3,358 s each on 4 vCPUs (AMD EPYC).", "r²SCAN relaxation of the glass in the DFT code, 6 runs (107 atoms): 308 to 1,019 s each on 16 vCPUs (AMD EPYC, Intel Xeon).", "levels of the glass in the DFT code, once with HSE06 and twice with dielectric-dependent PBE0, 6 runs (107 atoms): 234 to 487 s each on 16 vCPUs (AMD EPYC, Intel Xeon).", "melt and quench of the insulator on the channel with PET-MAD, 10 runs (288 atoms): 807 to 1,651 s each on 16 vCPUs (AMD EPYC, Intel Xeon).", "r²SCAN relaxation of the stack in the DFT code, 10 runs (378 atoms): 453 to 1,351 s each on 16 vCPUs (AMD EPYC, Intel Xeon)."]}